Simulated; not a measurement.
{"formula": "Na3Ba2SrAs2P", "space_group": "Amm2", "property": "Bader charges", "method": {"name": "r²SCAN+rVV10, with Bader's analysis of the density", "program": "our DFT code", "known_error": "In our tests on over 100 crystals, our DFT code's and VASP's mean charges of an element differed by 0.01 e in the median, and by about 0.3 e at most, in perchlorates, where our DFT code's match a calculation with all the electrons."}, "notes": ["A Bader charge is not an oxidation state: in a salt it's usually smaller, and in an alloy it also counts how the atoms share the space.", "Our own script averages the atoms' charges, and gives any maximum of the density on a bond between two like atoms of a non-metal or metalloid to those atoms.", "The remaining notes are on the crystal's structure and ground state.", "The gap in r²SCAN+rVV10 is typically 20 to 30% too narrow, by our tests."], "values": {"mean_charges_e": {"Na": 0.77, "Ba": 1.23, "Sr": 1.38, "As": -2.02, "P": -2.12}, "mean_basin_volumes_Å3": {"Na": 10.4, "Ba": 30.2, "Sr": 22.2, "As": 45.9, "P": 48.6}}, "structure": {"cell": {"a": 4.671, "b": 13.651, "c": 7.976}, "sites": [["Na", "2a", 0, 0, 0], ["Na", "4d", 0, 0.1179, 0.3615], ["Ba", "4e", 0.5, 0.2055, 0.0332], ["Sr", "2b", 0.5, 0, 0.6463], ["As", "4d", 0, 0.1613, 0.7368], ["P", "2b", 0.5, 0, 0.2482]], "relaxed_in": "r²SCAN+rVV10", "starting_structure": "a calculated one from the Open Quantum Materials Database"}, "ground_state": {"method": "r²SCAN+rVV10", "program": "our DFT code", "energy_above_hull_meV_per_atom": 9, "magnetic_order": "none"}, "run_times": {"this_property": ["Our DFT code, r²SCAN+rVV10 single point with Bader charges (9 atoms, 144 k-points): 58 s on 4 vCPUs (Intel Xeon)."]}}